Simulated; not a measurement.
{"formula": "InVF2", "space_group": "R-3m", "property": "altermagnetism and spin splitting", "method": {"name": "r²SCAN+U+rVV10 (U = 1 eV on V)", "program": "dft", "known_error": "Its classing of a given order agreed with a second analysis for all 137 antiferromagnets in our tests, so it is as sure as the calculated order and structure."}, "notes": ["These values belong to the calculated collinear order, which may well not be the real one, and another order would have others.", "The remaining notes are on the crystal's structure and ground state.", "r²SCAN+U+rVV10 can choose the wrong magnetic order, or give one to a crystal that really has none."], "caution": "The crystal's structure or ground state is in some doubt; see the notes after the results.", "structure": {"cell": {"a": 3.198, "c": 24.943}, "sites": [["In", "3a", 0, 0, 0], ["V", "3b", 0, 0, 0.5], ["F", "6c", 0, 0, 0.1276]], "relaxed_in": "r²SCAN+U+rVV10 (U = 1 eV on V)", "starting_structure": "a calculated one from the Alexandria database"}, "values": {"is_altermagnet": false, "largest_spin_moment_within_a_sphere_μB": 2.27}, "ground_state": {"method": "r²SCAN+U+rVV10", "program": "dft", "energy_above_hull_meV_per_atom": 211, "magnetic_order": "antiferromagnetic"}, "notes_on_the_results": {"notes": ["In the calculated order, spins are opposed in 2/3 of the V–V pairs at 3.20 Å. The real crystal's pattern can be another.", "It isn't an altermagnet, since a translation takes one spin's atoms to the other's, which makes the two spins' bands the same at every k-point. None of the orders that were searched is one.", "The remaining notes are on the crystal's structure and ground state.", "The crystal's strongest bonds, judged by their lengths, formed layers before its relaxation, and now form a three-dimensional network.", "In its magnetic order, a distortion strains the crystal by up to 1.1%, which is averaged out in the structure that is given.", "The crystal comes out as a metal with its U, which suits insulators: a U favours moments, and an order of charges or orbitals that would open a gap can be missed."]}}